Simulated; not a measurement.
{"formula": "LaOS", "space_group": "Cmce", "property": "Seebeck coefficient against doping and temperature", "of": {"carriers": "holes"}, "method": {"name": "Boltzmann equation at a constant relaxation time, on HSE06's bands with spin–orbit coupling, as our own script fitted them to its levels and r²SCAN's", "program": "The DFT code and BoltzTraP2 26.3.1"}, "notes": ["BoltzTraP2 interpolated the bands from 517 k-points that symmetry leaves distinct, and misses further points near the edges by about 1 meV.", "Each mass is that of one parabolic band with as many holes and the same conductivity or Seebeck coefficient.", "While one sign of carrier conducts, the coefficient depends on how the relaxation time changes with energy, and not on its length. The second set of values has scattering in proportion to the density of states, which in doped crystals missed measurements by more, nearly always falling short, and sometimes had the wrong sign.", "The highest power factor is sought among the dopings of 10¹⁷ to 10²¹ per cm³ that give the coefficient the carriers' own sign, and leave the Fermi level within 0.5 eV of the gap.", "Doping only moves the Fermi level in the static crystal's bands, which is crude at 10²¹ per cm³. Phonon drag and polarons are left out, and whether the crystal can be so doped or so heated isn't calculated.", "The remaining notes are on the crystal's structure and ground state.", "The gap in r²SCAN is typically 20 to 30% too narrow, by our tests."], "caution": "Some of these results are doubtful; see the notes after them.", "structure": {"cell": {"a": 13.271, "b": 5.95, "c": 5.945}, "sites": [["La", "8d", 0.1612, 0, 0], ["O", "8e", 0.25, 0.2442, 0.25], ["S", "8f", 0, 0.1247, 0.625]], "relaxed_in": "r²SCAN", "starting_structure": "a measured one from the Crystallography Open Database"}, "values": {"net_doping_per_cm3": [1e+18, 1e+19, 1e+20, 1e+21], "seebeck_coefficient_microvolt_per_K": {"300 K": [553, 354, 159, 24], "600 K": [614, 415, 217, 48], "900 K": [649, 450, 252, 69]}, "seebeck_coefficient_with_scattering_by_density_of_states_microvolt_per_K": {"300 K": [536, 340, 153, 20], "600 K": [606, 408, 211, 41], "900 K": [641, 442, 245, 60]}, "seebeck_coefficient_by_axis_microvolt_per_K": {"a": {"300 K": [502, 306, 126, 34], "600 K": [592, 395, 206, 65], "900 K": [647, 449, 256, 91]}, "b": {"300 K": [554, 356, 160, 24], "600 K": [614, 416, 218, 47], "900 K": [649, 450, 252, 69]}, "c": {"300 K": [552, 354, 158, 24], "600 K": [613, 415, 217, 48], "900 K": [648, 450, 252, 69]}}, "conductivity_over_relaxation_time_1e18_per_ohm_m_s": {"300 K": [0.035, 0.35, 3.5, 32], "600 K": [0.035, 0.35, 3.5, 32], "900 K": [0.034, 0.34, 3.4, 32]}, "conductivity_over_relaxation_time_by_axis_1e18_per_ohm_m_s": {"a": {"300 K": [0.0006, 0.0058, 0.045, 0.41], "600 K": [0.00044, 0.0044, 0.04, 0.41], "900 K": [0.00041, 0.0041, 0.04, 0.42]}, "b": {"300 K": [0.052, 0.52, 5.3, 48], "600 K": [0.052, 0.52, 5.2, 48], "900 K": [0.051, 0.51, 5.1, 47]}, "c": {"300 K": [0.053, 0.53, 5.3, 48], "600 K": [0.052, 0.52, 5.2, 48], "900 K": [0.051, 0.51, 5.1, 47]}}, "fermi_level_below_the_valence_band_top_eV": {"300 K": [-0.11, -0.04, 0.03, 0.3], "600 K": [-0.26, -0.14, 0.0, 0.3], "900 K": [-0.42, -0.24, -0.05, 0.29]}, "conductivity_mass_in_electron_masses": {"300 K": [0.8, 0.8, 0.8, 0.87], "600 K": [0.81, 0.81, 0.81, 0.88], "900 K": [0.82, 0.82, 0.83, 0.89]}, "seebeck_mass_in_electron_masses": {"300 K": [1.6, 1.6, 1.4, 0.79], "600 K": [1.3, 1.3, 1.2, 0.8], "900 K": [1.1, 1.1, 1.1, 0.79]}, "highest_power_factor_over_relaxation_time_1e10_W_per_m_K2_s": {"300 K": 8.9, "600 K": 18, "900 K": 26}, "doping_at_that_power_factor_per_cm3": {"300 K": 9e+19, "600 K": 2e+20, "900 K": 3e+20}, "seebeck_coefficient_at_that_power_factor_microvolt_per_K": {"300 K": 165, "600 K": 169, "900 K": 171}, "gap_of_these_bands_eV": 2.49}, "ground_state": {"method": "r²SCAN", "program": "dft", "energy_above_hull_meV_per_atom": 0, "magnetic_order": "none"}, "notes_on_the_results": {"notes": ["The bands are r²SCAN's, corrected by a fit to HSE06's own levels at 38 k-points. Near the edges the fit misses a point that is left out of it by about 4 meV, on average.", "The bands have a gap of 2.49 eV, against a gap of 1.83 eV in r²SCAN with spin–orbit coupling. HSE06 places f bands only roughly, so these results would be unreliable if the narrow f bands of La lay near a band edge, which this calculation doesn't tell.", "Within 0.3 eV of their top, the valence bands have maxima at the zone-boundary point k = (1, 0, 0) (one valley). Here k is in the reciprocal axes of the conventional cell. Valleys with a barrier of under 15 meV between them count as one.", "The values without an axis are for grains of all orientations side by side. It can conduct under 5% as well along a as it does at best, so the coefficient there is of little use."], "on_the_method": {"known_error": "In our only tests with gaps over 1 eV in r²SCAN, on three oxides and TiCoSb, whose gaps reach 2.2 eV, it fell short of all 14 measured coefficients, typically by a third."}}, "run_times": {"this_property": ["r²SCAN+SOC single point with band energies, 9 runs (12 atoms, 36 k-points): from 10 s (bands at 8 k-points) to 60 s (bands at 130 k-points) on 16 vCPUs (AMD EPYC), summing to 4.4 min.", "Gaussian-process model of a hybrid's correction to the bands, 3 runs: 1 to 2 s each on 4 vCPUs (AMD EPYC), summing to 5 s.", "HSE06+SOC single point with band energies, 2 runs (12 atoms, 3×3×3 k-mesh, light settings): 2.0 min (bands at 12 k-points) and 2.5 min (bands at 18 k-points) on 16 vCPUs (AMD EPYC).", "BoltzTraP2, band interpolation and Boltzmann transport (12 atoms, 4 bands, 517 irreducible k-points): 5 s on 4 vCPUs (AMD EPYC).", "BoltzTraP2, band interpolation and search for valleys (12 atoms, 4 bands, 517 irreducible k-points): 4 s on 4 vCPUs (AMD EPYC).", "Together these used 2.4 vCPU-hours."]}}